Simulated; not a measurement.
{"formula": "Hf2ZrRu3", "space_group": "P4/mmm", "property": "Bader charges", "method": {"name": "r²SCAN, with Bader's analysis of the density", "program": "our DFT code", "known_error": "In our tests on over 100 crystals, our DFT code's and VASP's mean charges of an element differed by 0.01 e in the median, and by about 0.3 e at most, in perchlorates, where our DFT code's match a calculation with all the electrons."}, "notes": ["A Bader charge is not an oxidation state: in a salt it's usually smaller, and in an alloy it also counts how the atoms share the space.", "Our own script averages the atoms' charges, and gives any maximum of the density on a bond between two like atoms of a non-metal or metalloid to those atoms.", "Electrons between the atoms, as in an electride, count as an atom's unless the density has a maximum there.", "The values leave out spin–orbit coupling."], "values": {"mean_charges_e": {"Hf": 1.58, "Zr": 1.56, "Ru": -1.57}, "mean_basin_volumes_Å3": {"Hf": 12.9, "Zr": 12.9, "Ru": 21.1}}, "structure": {"cell": {"a": 3.24, "c": 9.719}, "sites": [["Hf", "2g", 0, 0, 0.3341], ["Zr", "1a", 0, 0, 0], ["Ru", "1d", 0.5, 0.5, 0.5], ["Ru", "2h", 0.5, 0.5, 0.1688]], "relaxed_in": "r²SCAN", "starting_structure": "a calculated one from the Open Quantum Materials Database"}, "ground_state": {"method": "r²SCAN", "program": "our DFT code", "energy_above_hull_meV_per_atom": 1, "magnetic_order": "none"}, "run_times": {"this_property": ["Our DFT code, r²SCAN single point with Bader charges (6 atoms, 864 k-points): 21 s on 4 vCPUs (AMD EPYC)."]}}